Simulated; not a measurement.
{"formula": "Sc8CO3S3", "space_group": "R-3m", "property": "relaxed structure and formation energy", "method": {"name": "r²SCAN", "program": "dft", "known_error": "On compounds other than oxides and halides in our tests, it missed measured formation enthalpies by 0.06 eV per atom and volumes by 1.6% on average. Its competing phases and elements may have used any of our builds. Put on one zero, their energies agreed within 0.13 meV per atom in nine of ten, but about one magnetic run in fifty ended in another state."}, "notes": ["A learned potential took the relaxation's first steps, and DFT finished it. No distortion of lower symmetry was looked for, except any that an order of spins or orbitals brings, so the crystal may be unstable against one.", "The hull is built from a list of measured and predicted phases of these elements, in the same method. Most of those were relaxed by a learned potential and then loosely by DFT, which in a few left the potential's cell as it was.", "In our tests the cohesive energies of 22 transition metals missed by 0.4 eV per atom on average, and a compound carries its elements' errors in proportion.", "The states at the Fermi level are averaged over about 0.1 eV.", "A label such as Sc1 counts that element's sites, in the structure's order.", "The formation energy is relative to hcp Sc (ferromagnetic in r²SCAN, unlike the real metal; the moments lower that metal by about 40 meV per Sc atom), graphite, O₂ molecules and orthorhombic S₈.", "Our list of phases has no other structure of this formula, so none was compared."], "structure": {"cell": {"a": 6.707, "c": 17.192}, "sites": [["Sc", "6c", 0, 0, 0.2665], ["Sc", "18h", 0.1656, 0.8344, 0.0702], ["C", "3a", 0, 0, 0], ["O", "9e", 0.5, 0, 0], ["S", "9d", 0.5, 0, 0.5]], "relaxed_in": "r²SCAN", "before_relaxation": {"source": "a calculated one from the Alexandria database", "space_group": "R-3m", "cell": {"a": 6.733, "c": 17.301}, "sites": [["Sc", "6c", 0, 0, 0.2664], ["Sc", "18h", 0.1649, 0.8351, 0.0701], ["C", "3a", 0, 0, 0], ["O", "9e", 0.5, 0, 0], ["S", "9d", 0.5, 0, 0.5]]}}, "values": {"formation_energy_eV_per_atom": -2.211, "energy_above_hull_meV_per_atom": 91, "cohesive_energy_eV_per_atom": 6.03, "band_gap_eV": 0.0, "states_at_fermi_level_per_eV_per_atom": 0.39, "unenhanced_sommerfeld_coefficient_mJ_per_K2_per_mol_of_atoms": 0.92, "density_g_per_cm3": 3.84, "volume_Å3_per_atom": 14.88, "magnetic_order": "none", "dimensions_of_bonding": 3, "is_polar": false, "nearest_neighbours_Å": {"Sc–O": 2.25, "Sc–C": 2.27, "Sc–S": 2.54}, "neighbours": {"Sc1": "3 O at 2.25 Å, 3 S at 2.59 Å and 3 Sc at 3.06 Å [ScO₃S₃ octahedron, angles 81 to 96°]", "Sc2": "1 C at 2.27 Å, 2 O at 2.29 Å, 2 S at 2.54 Å and 9 Sc at 3.06 to 3.38 Å", "C": "6 Sc at 2.27 Å", "O": "6 Sc (2 at 2.25 and 4 at 2.29 Å)", "S": "6 Sc (4 at 2.54 and 2 at 2.59 Å)"}, "lowest_mixture_of_other_formulas": [{"formula": "ScS", "space_group": "P6_3/mmc", "share_of_atoms": 0.4, "formation_energy_eV_per_atom": -2.123, "structure_is_by_analogy": true}, {"formula": "Sc3CO2", "space_group": "Immm", "share_of_atoms": 0.4, "formation_energy_eV_per_atom": -2.558, "structure_is_from": "Alexandria"}, {"formula": "Sc2O3", "space_group": "Ia-3", "share_of_atoms": 0.111, "formation_energy_eV_per_atom": -3.857, "structure_is_from": "the Materials Project"}, {"formula": "Sc", "share_of_atoms": 0.089}], "energy_above_that_mixture_meV_per_atom": 91}, "notes_on_the_results": {"notes": ["Through its 3 O and 3 S, Sc1 shares edges with 12 Sc, and corners with 6 Sc (Sc–O/S–Sc 180°). Through its 1 C, 2 O and 2 S, Sc2 shares edges with 8 Sc, and corners with 9 Sc (Sc–O/S/C–Sc 95 to 180°).", "No lower state came from starting with parallel spins."]}, "run_times": {"relaxation_and_ground_state": ["The learned potential PET-MAD, first guess at the structure, which DFT may not use (15 atoms): 11 s on 4 vCPUs (AMD EPYC).", "r²SCAN single point, 4 runs (15 atoms): from 10 s (162 k-points, light settings) to 18 s (162 k-points, spin-polarised, light settings) on 4 vCPUs (AMD EPYC), summing to 55 s.", "r²SCAN single point (15 atoms, 432 k-points): 8 s on 16 vCPUs (AMD EPYC).", "r²SCAN relaxation (15 atoms, 6×6×6 k-mesh, 5 steps): 11 s on 16 vCPUs (AMD EPYC).", "r²SCAN single point with band energies (15 atoms, 6×6×6 k-mesh, bands at 111 k-points): 13 s on 16 vCPUs (AMD EPYC).", "Together these used 13 vCPU-minutes."]}}